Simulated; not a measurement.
{"formula": "Sr8Rh3TaO16", "space_group": "I-4", "property": "magnetic moments under pressure", "method": {"name": "r²SCAN, from cells of slightly less and more volume with the shape and atoms relaxed, at 0 K", "program": "dft", "known_error": "In our tests of r²SCAN on three strongly magnetic metals, the net moment's fall with pressure was within 12% of the measured one in two of them, but three times too small in YFe₂, and in 29 crystals whose d ln m/d ln V was 1 or more, another meta-GGA found no magnetic order in half, and typically differed by a factor of two in the rest."}, "notes": ["The values leave out spin–orbit coupling.", "The remaining notes are on the crystal's structure and ground state.", "Without a U, r²SCAN can turn an insulating oxide or halide with moments into a metal.", "The magnetic orders were compared without spin–orbit coupling, which is strong on Rh, and can change which is lowest.", "r²SCAN can give a metal moments that are too large, or that the real one lacks, and can choose the wrong order."], "caution": "The crystal's structure or ground state is in some doubt; see the notes after the results.", "values": {"log_moment_slope_with_log_volume": 0.26, "hydrostatic_bulk_modulus_GPa": 138}, "structure": {"cell": {"a": 5.515, "c": 25.585}, "sites": [["Sr", "4e", 0, 0, 0.1753], ["Sr", "4e", 0, 0, 0.3247], ["Sr", "4f", 0, 0.5, 0.0734], ["Sr", "4f", 0, 0.5, 0.5721], ["Rh", "2a", 0, 0, 0], ["Rh", "2b", 0, 0, 0.5], ["Rh", "2c", 0, 0.5, 0.25], ["Ta", "2d", 0, 0.5, 0.75], ["O", "4e", 0, 0, 0.0805], ["O", "4e", 0, 0, 0.4195], ["O", "4f", 0, 0.5, 0.1686], ["O", "4f", 0, 0.5, 0.6706], ["O", "8g", 0.2089, 0.2911, 0.0002], ["O", "8g", 0.2362, 0.2407, 0.75]], "relaxed_in": "r²SCAN", "starting_structure": "a guess, made by putting other elements into another crystal's structure, and relaxing or resizing it with learned potentials"}, "ground_state": {"method": "r²SCAN", "program": "dft", "energy_above_hull_meV_per_atom": 2, "magnetic_order": "ferromagnetic", "kind_of_order_is_decided_in_this_method": false}, "notes_on_the_results": {"notes": ["With 2% less and more volume (steps of 0.02 in ln V), and the shape and atoms relaxed, in the same magnetic order, the pressure changes by +2.90 and −2.63 GPa, which is a bulk modulus of 138 GPa. Each 1% of volume changes a by 0.30% and c by 0.39%.", "The integral of the spin density's size, which is 0.08 μB per atom, changes by −0.58% when squeezed and by +0.46% when stretched, so d ln m/d ln V is 0.26. The net moment changes by +0.004 and −0.001 μB per formula unit.", "The remaining notes are on the crystal's structure and ground state.", "The magnetic order is undecided, since the lowest states are too close to rank with confidence."]}, "run_times": {"this_property": ["r²SCAN relaxation (112 atoms, 128 k-points, spin-polarised, 6 steps): 18 min on 32 vCPUs (AMD EPYC).", "r²SCAN relaxation in a fixed cell, 7 runs (28 atoms, 243 k-points, spin-polarised): from 2.1 min (4 steps) to 3.5 min (7 steps) on 16 vCPUs (AMD EPYC), summing to 19 min.", "Together these used 15 vCPU-hours."]}}